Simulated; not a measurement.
{"step": "Al(N(CH3)2)(CH3)* → Al(N(CH3)2)* + CH3*", "face": "Al₃Ta(110)", "about": "Part of a network of reactions for the thermal atomic layer deposition of Al3Ta on itself. The slab was cut from the crystal at rev-vdW-DF2's lattice (a = 3.846, c = 8.550 Å), and is 8.1 Å thick, with its lowest 57% of atoms held and Al outermost. In rev-vdW-DF2 it had the lowest surface energy of 23 endings of 9 low-index faces that aren't polar, each in its smallest cell, at chemical potentials midway between those of the film's equilibria with its two neighbouring solids. In rev-vdW-DF2's tests of this slab with Cl, CO and an adatom, a finer k-mesh than the energies' moved an energy of adsorption by up to 0.01 eV (0.7%), a wider cell (where the site was the same) by 0.01 eV (0.6%), and more held layers by 0.04 eV (2.3%), where the percentages are of those energies' mean size.", "method": "Plane-wave PAW DFT in our DFT code. rev-vdW-DF2 made the structures and vibrations, from starts that learned potentials proposed, and r²SCAN+rVV10, optB88-vdW and RPBE are single points on those structures. optB88-vdW is close kin to rev-vdW-DF2, so their agreement shows little, and RPBE has no dispersion, so it binds large fragments too weakly. A star marks what is adsorbed. Each fragment is alone in its cell on a clean face, where a film that grows is crowded and rough. Energies are electronic, with no zero-point energy unless they say so. The slab is Al66Ta18, with its lowest 48 atoms held, in a cell of 1.40 nm² by 25 Å, with a dipole correction. Its k-mesh is 2×2 shifted for structures and 3×3 for energies, which are extrapolated from a Gaussian smearing of 0.2 eV. Each energy had a search for lower electronic states. rev-vdW-DF2's also tested for a magnet, and the other methods have spin only where it found one. Wavenumbers are with the slab held still, so by the reduced mass the stretch of a bond to one of its atoms is too low, by up to about half where that atom is much the lighter. Reactants and products are each at their lowest found, and apart, from runs that aren't among those timed here. Atoms count as bonded within 1.22 times the sum of their covalent radii plus 0.1 Å, and hollows of different stacking aren't told apart.", "search": "The learned potential PET-MAD began 18 scans and 40 guesses with the bonds half made, and refined the lowest, which it also tried at 24 other places. Another learned potential climbed from 32 copies of the lowest tops. DFT tried 1 of the lowest paths, and a lower one may exist. Moves between sites and conformers are taken to be faster than the step. One calculator jumped between all these structures, which is the likely cause of any warning on its trajectory's energy.", "known_errors": ["Against 15 barriers of small molecules on Ru, Rh, Ir and NiAl, derived from measurements (three are those of functionals that match molecular beams, one of them RPBE), the mean absolute error was 0.41 eV (46% of the mean size) in rev-vdW-DF2, 0.50 (55%) in r²SCAN+rVV10, 0.35 (39%) in optB88-vdW and 0.16 (18%) in RPBE. On average rev-vdW-DF2 put the 7 from the gas 0.56 eV (77%) too low, the 5 splittings on the surface 0.29 eV (31%) too low and the 3 recombinations 0.28 eV (22%) too high. In rev-vdW-DF2, 29 differences between them of over 0.2 eV (0.87 on average) were 58% off, and 86% had the right sign. So rev-vdW-DF2 missed our pass mark (0.2 eV and 25%, with differences under 50% off and 85% right in sign). RPBE met it. Trends between faces are barely tested. No measured case had a halogen, a precursor or a large ligand, or was on Mo or a silicide.", "In all 26 whole reactions that were checked against tabulated enthalpies (of metal halides, carbonyls and RuO₄), all four methods put the way from the gaseous precursor to the film too far uphill, by a mean 1.6 to 1.9 eV a molecule (47% to 57% of the mean size). Their spread doesn't show this error, and how it's shared among the steps is unknown.", "A random 162 steps were searched again on PET-MAD alone, about three times as hard and from another seed. In rev-vdW-DF2 its top was over 0.1 eV lower (about 14% of a typical barrier) in 24, and that much higher in 11. Only 10 of the lower ones were converged saddles that lead to the products, and those were at most 0.5 eV lower.", "As a test of the program alone, VASP made r²SCAN+rVV10 single points on the same structures for 1099 steps of smaller fragments without spin. Its barriers differed from our DFT code's by a mean 0.004 eV (0.6% of their mean size), and by at most 0.03."], "outcome": "The top is a saddle that was converged on DFT's forces, with a negative curvature along its mode. DFT relaxations from its two sides gave the structures before and after it. Those could stop at 0.05 eV/Å, so either may be a shelf and no true minimum.", "top_above_the_reactants_eV": {"rev-vdW-DF2": 1.05, "r²SCAN+rVV10": 1.16, "optB88-vdW": 1.09, "RPBE": 1.1, "range": "0.11 eV, 10% of their mean size (0.11 eV without RPBE)"}, "reaction_energy_eV": {"rev-vdW-DF2": 0.83, "r²SCAN+rVV10": 1.01, "optB88-vdW": 0.82, "RPBE": 0.78, "range": "0.23 eV, 27% of their mean size (0.19 eV without RPBE)", "signs": "agree"}, "rates": {"about": "By transition-state theory, at kT/h over the highest in free energy of the top and the two sides, with no tunnelling, diffusion or count of equivalent paths. Where two fragments meet, a constant is per site, and is to be multiplied by both coverages. The adsorbate's atoms vibrate harmonically on a rigid slab, with imaginary modes and those under 50 cm⁻¹ raised to that, which understates the entropy of what is loosely bound.", "°C": [200, 300, 400], "forward": {"rev-vdW-DF2_zero_point_change_to_the_top_eV": -0.04, "rev-vdW-DF2_prefactor_over_the_top_at_300_°C_per_s": "8.4e+11", "log10_rate_constant_per_s": {"rev-vdW-DF2": [1.0, 3.0, 4.3], "r²SCAN+rVV10": [-0.1, 2.0, 3.5], "optB88-vdW": [0.7, 2.7, 4.1], "RPBE": [0.6, 2.6, 4.0], "range": [1.1, 1.0, 0.8], "range_without_RPBE": [1.1, 1.0, 0.8]}}, "backward": {"rev-vdW-DF2_zero_point_change_to_the_top_eV": -0.03, "rev-vdW-DF2_prefactor_over_the_top_at_300_°C_per_s": "7.9e+11", "log10_rate_constant_per_s": {"rev-vdW-DF2": [9.8, 10.2, 10.5], "r²SCAN+rVV10": [10.5, 10.8, 11.0], "optB88-vdW": [9.4, 9.8, 10.1], "RPBE": [8.8, 9.3, 9.7], "range": [1.7, 1.5, 1.3], "range_without_RPBE": [1.1, 1.0, 0.9]}}}, "in_rev-vdW-DF2": {"apart": {"Al(N(CH3)2)(CH3)*": "Al to 4 Al and 1 Ta; N to 1 Al", "Al(N(CH3)2)*": "Al to 4 Al and 1 Ta; N to 1 Al", "CH3*": "C to 1 Al"}, "along_the_path": {"before": {"eV_against_the_top_on_the_structures_mesh": -1.1, "parting_Al1–C2_Å": 1.98, "bonded": "Al to 4 Al and 1 Ta; N to 1 Al"}, "top": {"eV_against_the_top_on_the_structures_mesh": 0.0, "parting_Al1–C2_Å": 3.84, "bonded": "Al to 4 Al and 1 Ta; C to 2 Al; N to 1 Al"}, "after": {"eV_against_the_top_on_the_structures_mesh": -0.25, "parting_Al1–C2_Å": 5.41, "bonded": "Al to 4 Al and 1 Ta; C to 1 Al; N to 1 Al"}}, "at_the_top": {"bonds_to_the_slab_Å": {"Al1–Al(s)": [2.5, 2.72, 2.93, 2.96], "Al1–Ta(s)": [2.62], "C2–Al(s)": [2.21, 2.26], "N10–Al(s)": [2.11]}, "own_bonds_Å": {"Al1–N10": 1.96, "C6–N10": 1.48, "N10–C11": 1.48}, "bader_charge_e": "not given, as its basins were doubtful", "work_function_eV": {"clean": 4.01, "with_it": 3.49}, "d_band_centre_of_the_bonded_atoms_when_clean_eV": 0.47, "largest_move_of_a_slab_atom_Å": 0.64, "wavenumbers_cm-1": "34i 79 107 115 122 182 201 204 237 248 264 282 333 341 413 422 516 616 884 1018 1073 1093 1132 1165 1202 1364 1368 1381 1407 1414 1434 1437 1453 2854 2885 2889 2892 2949 2949 2957 2979 2992", "structure_Å": "Al1 0.00 0.00 1.14; C2 -3.46 1.52 1.83; H3 -3.48 0.47 2.18; H4 -4.30 2.06 2.31; H5 -2.59 2.03 2.31; C6 1.83 -1.53 2.82; H7 2.57 -0.97 2.22; H8 2.24 -2.53 3.03; H9 1.69 -0.99 3.78; N10 0.55 -1.62 2.09; C11 -0.45 -2.28 2.97; H12 -1.43 -2.32 2.48; H13 -0.56 -1.72 3.92; H14 -0.14 -3.31 3.20; Ta(s) -0.82 -0.34 -1.32; Al(s) 1.92 -0.24 -1.06; Al(s) 0.63 -2.46 0.16; Al(s) -2.08 1.82 0.07; Al(s) 0.74 2.28 0.45; Al(s) -4.74 1.85 0.07"}}, "run_times": ["a search for a fragment's poses with the learned potential PET-MAD (98 atoms): 984 s on 16 vCPUs (Intel Xeon).", "a search for a step's saddles with the learned potential PET-MAD (98 atoms): 1,083 s on 16 vCPUs (AMD EPYC).", "rev-vdW-DF2 search for a saddle and its ends in our DFT code, with the learned potential PET-MAD choosing the steps (98 atoms): 735 s on 16 vCPUs (AMD EPYC).", "rev-vdW-DF2 relaxation of a slab in our DFT code (84 atoms): 35 s on 16 vCPUs (AMD EPYC).", "rev-vdW-DF2 single point on a slab in our DFT code, with a search for lower electronic states, 3 runs (84 to 98 atoms): 18 to 596 s each on 16 vCPUs (AMD EPYC, Intel Xeon).", "r²SCAN+rVV10 single point on a slab in our DFT code, with a search for lower electronic states, 2 runs (84 to 98 atoms): 126 to 170 s each on 16 vCPUs (AMD EPYC).", "optB88-vdW single point on a slab in our DFT code, with a search for lower electronic states, 2 runs (84 to 98 atoms): 29 to 76 s each on 16 vCPUs (AMD EPYC, Intel Xeon).", "RPBE single point on a slab in our DFT code, with a search for lower electronic states, 2 runs (84 to 98 atoms): 28 to 68 s each on 16 vCPUs (AMD EPYC, Intel Xeon).", "searches for saddles and their ends with a learned potential, and not DFT (98 atoms): 39 s on one shared H100.", "rev-vdW-DF2 force constants of an adsorbate by finite differences in our DFT code, 3 runs (98 atoms): 946 to 1,408 s each on 16 vCPUs (Intel Xeon)."]}